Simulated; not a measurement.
{"formula": "LaHfSbO6", "space_group": "P-31c", "property": "electric field gradients and quadrupole couplings", "method": {"name": "r²SCAN", "program": "dft", "known_error": "In our tests on 74 crystals, 83 quadrupole couplings of various elements lay typically 10% from the measured ones, and within 25% four times in five, though small ones can be far off."}, "notes": ["The gradients are for atoms at rest. Vzz is the tensor's principal value of largest size. A coupling is the size of eQVzz/h, for the isotope's tabulated quadrupole moment Q (Stone, IAEA, INDC(NDS)-0833, 2021).", "Spin–orbit coupling is left out, which can move the gradients at and beside Hf and Sb. In our tests it moved some heavy elements' by next to nothing, and Bi's in Bi₂Se₃ by over half.", "The remaining notes are on the crystal's structure and ground state.", "The gap in r²SCAN is typically 20 to 30% too narrow, by our tests."], "values": {"sites": {"La": {"Vzz_1e21_V_per_m2": -3.64, "asymmetry": 0.0, "isotope": "139La", "quadrupole_coupling_size_MHz": 18.1, "highest_NQR_line_MHz": 3.88}, "Hf": {"Vzz_1e21_V_per_m2": 15.5, "asymmetry": 0.0, "isotope": "177Hf", "quadrupole_coupling_size_MHz": 1263, "highest_NQR_line_MHz": 271}, "Sb": {"Vzz_1e21_V_per_m2": 1.78, "asymmetry": 0.0, "Vzz_axis": "along c", "isotope": "121Sb", "quadrupole_coupling_size_MHz": 23.4, "highest_NQR_line_MHz": 7.01}, "O": {"Vzz_1e21_V_per_m2": 7.04, "asymmetry": 0.24, "isotope": "17O", "quadrupole_coupling_size_MHz": 4.36, "highest_NQR_line_MHz": 1.29}}}, "structure": {"cell": {"a": 5.396, "c": 10.295}, "sites": [["La", "2b", 0, 0, 0], ["Hf", "2c", "1/3", "2/3", 0.25], ["Sb", "2d", "2/3", "1/3", 0.25], ["O", "12i", 0.0134, 0.3751, 0.6424]], "relaxed_in": "r²SCAN", "starting_structure": "a calculated one from the Alexandria database"}, "ground_state": {"method": "r²SCAN", "program": "dft", "energy_above_hull_meV_per_atom": 36, "magnetic_order": "none"}, "notes_on_the_results": {"notes": ["By Löwdin's projections, Sb's p orbital along the axis of Vzz holds 0.58 electrons, and the two across it 0.59 each on average. These counts move charge from anions to cations, so they compare only between sites with like neighbours, and to about 0.03 electron. In our tests an imbalance of under 0.2 electron followed the gradient poorly."]}, "run_times": {"this_property": ["r²SCAN single point with electric field gradients (18 atoms, 196 k-points): 15 s on 4 vCPUs (AMD EPYC).", "r²SCAN single point (18 atoms, 196 k-points): 20 s on 4 vCPUs (AMD EPYC).", "Together these used 2.3 vCPU-minutes."]}}